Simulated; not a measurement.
{"subject": "Diffusion of one Co adatom on one layer of pseudomorphic Nb on Mo(110)", "series": ["Adatoms on one layer of pseudomorphic Nb on Mo(110), in which the adatom changes", "Co adatoms on Mo(110), with a pseudomorphic cap beneath them, in which the cap changes"], "substrate": "The cell has Mo₄₈Nb₁₆ and one adatom, in 10.89 × 10.89 Å at 109°, and is 22.2 Å high. It was cut from the bcc crystal (a = 3.143 Å in r²SCAN+rVV10), with close-packed rows along x, and its lowest 32 atoms are held. The added element's arrangement is a chosen model, begun on the sites that continue the metal's own stacking, and wasn't compared with others, such as mixed, clustered or misfitted ones. The clean slab was relaxed in each semilocal method, also from one random shake, which found nothing lower by over 0.02 eV. No other reconstruction was tried, whatever the real face does.", "method": {"r²SCAN+rVV10": "Plane-wave PAW in the DFT code, with a cutoff of 510 eV (the middle of a smooth one), 3 × 3 k-points centred on Γ, Gaussian smearing of 0.15 eV extrapolated to zero, and a dipole correction. Spin is collinear, with a free moment. Each site and saddle is converged to 0.03 eV/Å on DFT's own forces, and each saddle's DFT curvature along its path is negative or nearly zero, unless a doubt says otherwise. Forces had an SCF tolerance of 1e-6 eV an atom, which is looser than the default. Each energy had the default, and the program's search for lower electronic states.", "PBEsol": "Converged in the same way at its own lattice constant (-0.4%), with a cutoff of 420 eV. Its points began at r²SCAN+rVV10's, and it had no search of its own for other sites or paths.", "RPBE": "Converged in the same way at its own lattice constant (+1.0%), with a cutoff of 420 eV. Its points began at r²SCAN+rVV10's, and it had no search of its own for other sites or paths.", "search": "The learned potential PET-OMat-S v1.0.0, corrected to this case's 13 r²SCAN+rVV10 points, proposed the structures. From 6 unlike places it found 1 site and traced 2 paths between sites, and 2 exchanges with one surface atom, of which DFT followed the lowest if it came within about 0.6 eV of the hops. Every energy here is DFT's, but which sites a saddle joins, and the stability of each point in other directions, rest on that corrected potential. An exchange that DFT didn't follow can still end far below the adatom's lowest site.", "left_out": "The energies have no zero-point or thermal part, and no spin–orbit coupling. The cell is neutral, and the surface has no defects but those named."}, "known_errors": ["No measurement on a strained, capped, alloyed or partly covered metal was compared. Against 87 measured barriers on flat faces, mostly of metals, r²SCAN+rVV10's median error is 26% (0.08 eV), more often too high than too low, which misses our mark of 20%. Between cases that share an adatom or a substrate and differ by over 0.1 eV, it has the right order in 169 of 186 pairs, with a mean error of 47% of the mean difference. The measurements have errors too, and those of different laboratories sometimes differ severalfold. On the 67 that all three have, the median errors are 25% in r²SCAN+rVV10, 26% in PBEsol and 19% in RPBE.", "Against 26 measured adsorption energies of metal atoms, nearly all on metals, r²SCAN+rVV10's median error is 26% (0.53 eV; always guessing the measured median gives 15%), and it binds too strongly in 21. That misses our mark of 10%.", "A harder search from other starts, begun on another potential, was made for 24 random cases of this sort. It changed none of 31 barriers by over 0.03 eV, and 2 more had a value in only one of the searches. Rearranged structures are only met by chance, and it met one over 0.1 eV below the usual search's lowest in 1 of those cases. In one its lowest site was 1.6 eV (20%) higher.", "In 15 random cases on flat metals, two more layers with a finer k-mesh and more vacuum changed barriers by a mean of 0.01 eV (2% of their mean size) and at most 0.03 eV, and adsorption energies by a mean of 0.04 eV (1% or less of their mean size) and at most 0.14 eV. In 1 case the larger cell gave no barrier. In one more the two cells' lowest sites were unlike structures, 2.8 eV apart.", "In 11 random cases on flat metals, a wider cell changed barriers by a mean of 0.01 eV (3% of their mean size) and at most 0.07 eV, and adsorption energies by a mean of 0.04 eV (1% of their mean size) and at most 0.11 eV. In one more the two cells' lowest sites were unlike structures, 1.1 eV apart."], "meanings": "An adsorption energy is from the clean slab and the free atom, and is negative where the atom binds. A barrier for hopping is the highest saddle on the lowest route that was found from the adatom's lowest site to a copy of it, less that site's energy. A structure counts as rearranged, and not as a site, if an atom of the slab has left its place, or if the adatom lies over 2 Å below where it would touch the slab from above (by covalent radii).", "energies_eV": {"barrier for hopping, in the easiest direction": {"r²SCAN+rVV10": 0.323, "PBEsol": 0.534, "RPBE": 0.442}, "adsorption energy": {"r²SCAN+rVV10": -4.16, "PBEsol": -5.176, "RPBE": -3.957}}, "agreement_between_methods": ["The barrier for hopping spans 0.211 eV among these 3 methods, or 49% of their mean size.", "The adsorption energy spans 1.219 eV among these 3 methods, or 28% of their mean size.", "They agree on the sign of each energy that more than one of them gives."], "rates_per_second": {"about": "At 25, 100, 250 and 400 °C, for crossing one copy of that saddle from the site that its barrier counts from, by transition-state theory with no tunnelling or recrossing. Every method takes r²SCAN+rVV10's prefactors, which treat the adatom alone, on a held slab, as a quantum harmonic oscillator. The prefactors haven't been checked against measurements, and an error of 0.1 eV in a barrier changes a rate 49-fold at 25 °C and 5.6-fold at 400 °C.", "hopping, in the easiest direction": {"prefactor": "1.9e12, 1.9e12, 1.8e12, 1.8e12 (from vibrations of 1.6, 3.9 and 4.9 THz at the site, and 3.3 and 5.2 THz across the saddle)", "r²SCAN+rVV10": "6.4e6, 8.0e7, 1.4e9, 7.1e9", "PBEsol": "1.7e3, 1.1e5, 1.3e7, 1.9e8", "RPBE": "6.3e4, 2.0e6, 1.0e8, 9.1e8", "fastest_over_slowest": "3.7e3, 7.1e2, 1.1e2, 38"}}, "routes_in_r²SCAN+rVV10": {"barrier for hopping, in the easiest direction": "Routes of this height span the whole plane. On the corrected potential one of them has 1 move, of 2.7 Å, and advances by (0.9, -2.6) Å."}, "sites_and_saddles_in_r²SCAN+rVV10": {"lowest site": {"place": "a long bridge (the lattice's own site)", "nearest_neighbours_A": "2 Nb at 2.47, 1 Nb at 2.83, 1 Nb at 2.84", "height_over_the_clean_slab's_outermost_atom_A": 1.87, "most_displaced_atom_of_the_slab": "Nb, by 0.07 Å", "adatom's_Bader_charge_e": -0.49, "adatom's_Hirshfeld_moment_muB": 1.81, "cell's_moment_muB": 0.78, "change_in_the_work_function_eV": -0.21, "atoms_around_the_adatom_A": "Co 0.00 0.00 0.00; Nb -0.92 -1.31 -1.88; Nb 0.93 1.30 -1.88; Nb -1.79 1.26 -1.80; Nb 1.79 -1.27 -1.80; Mo 0.00 0.00 -4.14"}, "saddle of the hop": {"energy_over_the_lowest_site_eV": 0.323, "place": "a short bridge", "nearest_neighbours_A": "2 Nb at 2.47", "height_over_the_clean_slab's_outermost_atom_A": 1.99, "most_displaced_atom_of_the_slab": "Nb, by 0.08 Å", "adatom's_Bader_charge_e": -0.38, "adatom's_Hirshfeld_moment_muB": 1.95, "cell's_moment_muB": 1.41, "change_in_the_work_function_eV": -0.25, "adatom's_rough_share_of_the_motion_along_the_path": 0.98, "atoms_around_the_adatom_A": "Co 0.00 0.00 0.00; Nb -1.40 0.01 -2.03; Nb 1.40 -0.01 -2.03; Nb -0.45 -2.52 -1.93; Nb 0.45 2.52 -1.93; Nb 2.29 -2.57 -1.97; Nb -2.29 2.57 -1.97"}}, "clean_surface": {"work_function_eV": {"r²SCAN+rVV10": 4.74, "PBEsol": 4.67, "RPBE": 4.41}, "top_layer's_d_band_centre_from_the_Fermi_level_eV": {"r²SCAN+rVV10": {"Nb": 0.77}}}, "free_atom": {"moment_muB": {"r²SCAN+rVV10": 3.0, "PBEsol": 3.0, "RPBE": 3.0}}, "notes_on_the_results": {"doubts": ["The methods give the adatom unlike spins at its lowest site, with 1.8 μB in r²SCAN+rVV10, 0.0 μB in PBEsol and 0.5 μB in RPBE."]}, "run_times": ["r²SCAN+rVV10 relaxation of a bulk metal in the DFT code (1 atoms): 9 s on 8 vCPUs (AMD EPYC).", "r²SCAN+rVV10 relaxation of a clean slab (64 atoms): 423 s on 16 vCPUs (AMD EPYC).", "search for sites and paths on the learned potential PET-OMat-S v1.0.0 (65 atoms): 138 s on 8 vCPUs (AMD EPYC).", "r²SCAN+rVV10 single points that steer the search in the DFT code, 3 runs (65 atoms): 414 to 672 s each on 16 vCPUs (Intel Xeon, Intel Xeon Platinum 8488C).", "search for sites and paths on the learned potential PET-OMat-S v1.0.0, corrected to the DFT points so far, 2 runs (65 atoms): 177 to 298 s each on 8 vCPUs (AMD EPYC).", "r²SCAN+rVV10 points that settle a minimum, and its search for lower states, in the DFT code (65 atoms): 1,498 s on 16 vCPUs (Intel Xeon).", "r²SCAN+rVV10 points that settle a saddle, and its search for lower states, in the DFT code (65 atoms): 1,699 s on 16 vCPUs (Intel Xeon 6975P-C).", "r²SCAN+rVV10 single point of a clean slab, with the search for lower states, in the DFT code (64 atoms): 1,083 s on 16 vCPUs (Intel Xeon).", "r²SCAN+rVV10 states of a free atom in the DFT code (1 atoms): 152 s on 8 vCPUs (AMD EPYC).", "r²SCAN+rVV10 single points for the adatom's vibrations in the DFT code, 2 runs (65 atoms): 837 to 1,390 s each on 16 vCPUs (AMD EPYC, Intel Xeon 6975P-C).", "PBEsol relaxation of a bulk metal in the DFT code (1 atoms): 7 s on 8 vCPUs (AMD EPYC).", "PBEsol relaxation of a clean slab, 2 runs (64 atoms): 21 to 191 s each on 16 vCPUs (AMD EPYC).", "PBEsol single point of a clean slab, with the search for lower states, in the DFT code (64 atoms): 181 s on 16 vCPUs (AMD EPYC).", "PBEsol states of a free atom in the DFT code (1 atoms): 26 s on 8 vCPUs (AMD EPYC).", "PBEsol points that settle a minimum, and its search for lower states, in the DFT code (65 atoms): 536 s on 16 vCPUs (Intel Xeon 6975P-C).", "PBEsol points that settle a saddle, and its search for lower states, in the DFT code (65 atoms): 644 s on 16 vCPUs (Intel Xeon).", "RPBE relaxation of a bulk metal in the DFT code (1 atoms): 7 s on 8 vCPUs (AMD EPYC).", "RPBE relaxation of a clean slab, 2 runs (64 atoms): 19 to 207 s each on 16 vCPUs (AMD EPYC).", "RPBE single point of a clean slab, with the search for lower states, in the DFT code (64 atoms): 203 s on 16 vCPUs (AMD EPYC).", "RPBE states of a free atom in the DFT code (1 atoms): 30 s on 8 vCPUs (AMD EPYC).", "RPBE points that settle a minimum, and its search for lower states, in the DFT code (65 atoms): 1,121 s on 16 vCPUs (AMD EPYC).", "RPBE points that settle a saddle, and its search for lower states, in the DFT code (65 atoms): 865 s on 16 vCPUs (Intel Xeon)."]}